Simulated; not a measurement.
{"property": "core-level binding energies and their shifts (XPS)", "surface": "α-cristobalite SiO₂(101) with 4.9 single silanols per nm²", "species": "What this step leaves on the surface.", "step": "Hydrogen transfer between ligands, on α-cristobalite SiO₂(101) with 4.9 single silanols per nm²: first AlEt₃ monomer binds at O–H and loses Et as C₂H₆; and in this step one grafted Et takes a hydrogen from another and leaves as C₂H₆", "equation": "O–AlEt₂* → O–Al(CH₂CH₂)* + C₂H₆", "notation": "A star marks what is bound to the surface. The atoms before a grafted atom count the surface's hydrogens that its ligands have taken, and it may be bonded to more. Et is ethyl.", "molecules": ["AlEt₃, triethylaluminium", "C₂H₆, ethane"], "structure_from": "r²SCAN+rVV10 in our DFT code relaxed it, after a search with a learned potential. In that functional the step's energy is +1.85 eV, where a negative one is downhill. That doesn't show that the step occurs, and the product may have lower forms.", "series": ["Core levels after a step on α-cristobalite SiO₂(101) with 4.9 single silanols per nm²: first MEt₃ binds at O–H and loses Et as C₂H₆; and in this step one grafted Et takes a hydrogen from another and leaves as C₂H₆, changing the central atom M", "Core levels after a step on α-cristobalite SiO₂(101) with 4.9 single silanols per nm²: first AlL₃ binds at O–H and loses L as HL; and in this step one grafted L takes a hydrogen from another and leaves as HL, changing the ligand L"], "slab": "The slab was cut from the bulk crystal, with two sheets of tetrahedra. Its lowest layers are held at the bulk's places, and their cut bonds are capped with H. Its top was annealed with the learned potential PET-MAD-S 1.6, and r²SCAN+rVV10 then chose among several forms. Here its cell has 64 O, 32 Si, 19 H, Al and 2 C in all, on 1.63 nm², which makes 0.61 of the added species per nm².", "definition": "A binding energy is the energy that takes one electron out of that atom's core shell, with the other electrons relaxed and the nuclei held, as in the main line of an X-ray photoelectron spectrum (XPS). It counts from the clean face's vacuum level, with the substrate's own lines held where they are on the clean face, as spectra are aligned in practice. A measured spectrum counts from the sample's Fermi level, and so lies several eV lower, so it's the distances between the lines here, the substrate's included, that compare with one. A shift is this line less the other, so that a positive one is a higher binding energy. Its initial-state part is the change in the depth of the shell's Kohn–Sham level without a hole, and its final-state part is the rest, which is negative where the hole is better screened. Satellites, multiplets and vibrations are left out.", "method": "Plane-wave PAW DFT in VASP 6.6.1, in r²SCAN, HSE06 and PBEsol, all on that one structure, with a cutoff of 450 eV, real-space projectors, Gaussian smearing of 0.05 eV, the Γ point, and the Coulomb kernel cut off across the vacuum. The PAW files are O, Si_GW, H, Al_GW and C. Each energy is the difference of two self-consistent total energies, with and without the hole (ΔSCF). The hole is spherical and has no spin, and the rest of the core is frozen. The runs have no spin. The electron leaves the slab. Our own classical correction turns the thin slab, with a hole in every cell, into a thick solid with one hole. It treats the hole as a charge in a layered dielectric (after Komsa and Pasquarello, Phys. Rev. Lett. 110, 095505, 2013), whose permittivity is the slab's own answer to a field in r²SCAN. With a hole the bands' fillings are held, with few or no empty bands, so VASP's warnings of too few bands and of their order are expected. The energy is minimised until a step gains under 3 meV, or for at most 16 steps (twice, if those still gain over 30), in PBEsol from the ground state's orbitals, and then in each other functional from the last one's. That aims at the state which grows out of the ground state, though where the hole pulls an empty level down, electrons can drift into it. Charges are Bader's, from critic2, and count the hole's own. They're only a rough guide to a shift, since a hole makes its atom's basin swell, and the border between two atoms of one element moves easily. So a species' gain of Bader electrons overstates what the hole draws from the slab, most of all where its atom is bonded to the surface. A bond here is a distance within about 0.4 Å of the sum of two covalent radii. For H that is 0.3 Å, so a line's fragment may be named without an H that bridges to the surface.", "scale": "The calculation gives only differences, so each functional is made to match one measured line of each element, which no shift depends on: Al 2p3/2 at 72.7 eV from the Fermi level in aluminium (as given by Preobrajenski et al., 2021), with HSE06 made to match r²SCAN on AlCl3 gas instead; C 1s at 290.84 eV in CH4 gas (as given by Wang and Chong, 2025); O 1s at 539.9 eV in H2O gas (as given by Ozaki et al., 2016); Si 2p3/2 at 107.1 eV in SiH4 gas (our estimate from the 107.3 eV that Ozaki et al., 2016 give for Si 2p, which we take for the doublet's centre). ", "known_errors": "Our lab check was on OH, water and small molecules on oxides, half of them on TiO₂. r²SCAN missed 14 measured shifts between two lines of one element in one sample by 0.30 eV on average, or 11% of their mean size (HSE06 by 0.31 eV and PBEsol by 0.29 eV), and by 1.1 at most, and had the right sign in 14 of the 14 of 0.2 eV or more. It missed 4 distances between lines of unlike elements by 0.34 eV on average, or 0.16% (HSE06 by 0.26 eV and PBEsol by 0.53 eV), and by 0.5 at most. That met our own marks. It had no case like this one, with such a species on this sort of substrate, so these values' errors may be larger. The scale of Al is set in a metallic crystal, and carries over to other materials less well. On such scales r²SCAN's binding energies of gases were off from measurements by -0.1 to +0.1 eV for Sn, -1.2 to -0.3 eV for Ti, -1.1 to -0.3 eV for Cr, +0.3 to +0.4 eV for Fe and +0.2 to +0.9 eV for Co (at most 0.3%), and no other element was tested. A distance between such a line and another element's has that error too, and shifts between like compounds should be surer. On the molecules by which we chose the PAW files, r²SCAN's shifts differed on average from those of all-electron PySCF, whose whole core relaxes, by 0.15 eV for Al (6%; 6 molecules; 0.09 eV in the final-state part alone), 0.05 eV for C (1%; 10 molecules; 0.03 eV in the final-state part alone), 0.03 eV for O (2%; 8 molecules; 0.05 eV in the final-state part alone) and 0.18 eV for Si (7%; 6 molecules; 0.11 eV in the final-state part alone). In tests on a few insulators and semiconductors, a line moved by 0.03 eV on average and 0.16 at most with the holes twice as far apart, at the same coverage (21 holes, in PBEsol); by 0.03 eV on average and 0.10 at most with a thicker slab (9 holes, in PBEsol); by 0.01 eV on average and 0.08 at most with a finer k-mesh (15 holes, in PBEsol); by 0.03 eV on average and 0.13 at most with a cutoff of 600 eV and exact projectors (9 holes, in r²SCAN). Between our thin slabs of one compound, the distance of the substrate's own lines from each other varies by up to about 0.4 eV (0.7 in SrTiO₃). No shift of a surface species from a free molecule was checked against measurements, and such a one also has the error of the face's vacuum level. The lines are for this coverage, and include the field of the species in the other cells. In three PBEsol tests outside metals, a quarter of the coverage moved a line by 0.14 to 0.37 eV, or 14 to 27% of the species' change to the vacuum level. A line also depends on its structure: bonds 0.02 Å shorter moved one molecule's Hf 4f by 0.22 eV.", "substrate": {"about": "Its own lines are of a hole on one atom near the clean slab's middle, which is only 4 Å under its outermost atoms, moved by their initial-state shifts to the mean of that element's atoms there.", "binding_energy_eV": {"Si 2p3/2": {"r²SCAN": 108.64, "HSE06": 108.69, "PBEsol": 108.4}, "O 1s": {"r²SCAN": 537.97, "HSE06": 537.95, "PBEsol": 537.94}}, "electronic_permittivity_in_the_slab's_middle_in_r²SCAN": 2.2, "change_of_the_vacuum_level_from_the_clean_face's_in_r²SCAN_eV": 0.2}, "lines": [{"line": "Al 2p3/2", "atom": "Al1", "which_is": "Al in C2H4Al, bonded to 2 C, and to 2 O of the surface", "atoms_like_it_with_itself": 1, "bond_lengths_ang": {"C": [1.89, 1.93], "surface O": [1.71, 1.95]}, "height_over_the_clean_face's_outermost_heavy_atom_ang": 0.8, "binding_energy_eV": {"r²SCAN": 79.25, "HSE06": 79.23, "PBEsol": 79.14}, "shifts": [{"from": "free AlEt3's Al bonded to 3 C", "eV": {"r²SCAN": 0.35, "HSE06": 0.35, "PBEsol": 0.27}, "initial-state_part_in_r²SCAN_eV": 0.91, "final-state_part_in_r²SCAN_eV": -0.56}], "in_r²SCAN": {"bader_charge_without_and_with_the_hole_e": [2.36, 2.51], "species'_gain_of_bader_electrons_with_the_hole": 0.29, "correction_for_the_hole's_images_already_included_eV": 2.19}}, {"line": "C 1s", "atom": "C2", "which_is": "C in C2H4Al, bonded to 2 H, C and Al", "atoms_like_it_with_itself": 2, "bond_lengths_ang": {"H": [1.09, 1.09], "C": [1.62], "Al": [1.89]}, "height_over_the_clean_face's_outermost_heavy_atom_ang": 2.6, "binding_energy_eV": {"r²SCAN": 288.39, "HSE06": 288.45, "PBEsol": 288.6}, "shifts": [{"from": "free AlEt3's C bonded to 2 H, C and Al", "eV": {"r²SCAN": -0.97, "HSE06": -0.94, "PBEsol": -0.88}, "initial-state_part_in_r²SCAN_eV": -0.17, "final-state_part_in_r²SCAN_eV": -0.8}], "in_r²SCAN": {"bader_charge_without_and_with_the_hole_e": [-0.64, -1.28], "species'_gain_of_bader_electrons_with_the_hole": 0.14, "range_of_the_like_atoms'_initial-state_shifts_from_this_one_eV": [0.0, 0.2], "correction_for_the_hole's_images_already_included_eV": 2.29}}, {"line": "O 1s", "atom": "O3", "which_is": "surface O bonded to H and Si, and to Al of the species", "atoms_like_it_with_itself": 1, "bond_lengths_ang": {"H": [0.97], "Si": [1.69], "species Al": [1.95]}, "height_over_the_clean_face's_outermost_heavy_atom_ang": 0.0, "binding_energy_eV": {"r²SCAN": 540.32, "HSE06": 540.31, "PBEsol": 540.21}, "shifts": [{"from": "the substrate's own line", "eV": {"r²SCAN": 2.35, "HSE06": 2.36, "PBEsol": 2.26}, "initial-state_part_in_r²SCAN_eV": 1.97, "final-state_part_in_r²SCAN_eV": 0.38}], "in_r²SCAN": {"bader_charge_without_and_with_the_hole_e": [-1.53, -0.95], "correction_for_the_hole's_images_already_included_eV": 2.08}}, {"line": "O 1s", "atom": "O4", "which_is": "surface O bonded to Si, and to Al of the species", "atoms_like_it_with_itself": 1, "bond_lengths_ang": {"Si": [1.59], "species Al": [1.71]}, "height_over_the_clean_face's_outermost_heavy_atom_ang": -0.3, "binding_energy_eV": {"r²SCAN": 536.94, "HSE06": 536.9, "PBEsol": 536.95}, "shifts": [{"from": "the substrate's own line", "eV": {"r²SCAN": -1.03, "HSE06": -1.05, "PBEsol": -0.99}, "initial-state_part_in_r²SCAN_eV": -0.89, "final-state_part_in_r²SCAN_eV": -0.14}], "in_r²SCAN": {"bader_charge_without_and_with_the_hole_e": [-1.64, -0.9], "correction_for_the_hole's_images_already_included_eV": 2.05}}], "agreement_of_the_functionals": {"shifts_whose_sign_they_agree_on": 4, "shifts_whose_sign_they_disagree_on": 0, "their_mean_span": "0.08 eV, or 7% of the shifts' mean size"}, "clean_face's_top_atoms'_binding_energies_in_r²SCAN_eV": ["O bonded to H and Si, 0.3 Å deep: 538.52", "O bonded to 2 Si, 1.3 Å deep: 538.13", "O bonded to 2 Si, 1.9 Å deep: 538.04", "O bonded to 2 Si, 2.9 Å deep: 537.98"], "structure": {"about": "In Å, with z along the outward normal. The atoms with lines are numbered, and the rest of the species and the slab's nearest atoms follow.", "cell_ang": [[12.857, 0.0, 0.0], [-2.052, 12.692, 0.0], [0.0, 0.0, 22.0]], "atoms": ["Al1 0.00 0.00 0.00", "C2 0.24 0.09 1.87", "O3 1.77 -0.19 -0.78", "O4 -1.14 -0.63 -1.11", "C -0.03 1.53 1.18", "H 1.18 0.04 2.41", "H -0.57 -0.19 2.53", "H -0.85 2.06 1.65", "H 0.85 2.17 1.20", "H 2.32 -0.85 -0.34", "Si -1.51 -1.24 -2.54", "Si 2.24 0.46 -2.27", "H -1.17 2.34 -0.25", "O 0.90 1.29 -2.58", "O -1.06 -0.15 -3.68", "O -0.69 -2.61 -2.77", "O 2.48 -0.74 -3.30", "O 3.53 1.40 -2.10", "O -3.06 -1.63 -2.76", "O -1.84 2.90 -0.74", "Si -0.30 1.26 -3.69"]}, "run_times": ["the ground state of a slab in VASP, in PBEsol and then r²SCAN and then HSE06, with its answer to a field (118 atoms): 1,645 s on 16 vCPUs (AMD EPYC).", "a core hole of a slab in VASP, in PBEsol and then r²SCAN and then HSE06, 4 runs (118 atoms): 607 to 875 s each on 16 vCPUs (Intel Xeon)."]}